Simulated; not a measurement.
{"formula": "Ca2Nb3O8", "space_group": "C2/m", "property": "magnetic ground state among collinear orders", "method": {"name": "r²SCAN", "program": "dft", "known_error": "On insulators without a U in our tests, it told rightly whether a magnet has a net moment or is an antiferromagnet in 124 of 135, missed measured ordered moments by 0.4 μB on average, and gave an order to 9 of 22 that really have none. Its competing phases and elements may have used one too. Put on one zero, their energies agreed within 0.13 meV per atom in nine of ten, but about one magnetic run in fifty ended in another state."}, "notes": ["The moments are spins alone, and a site's is that within a sphere whose radius is about 0.4 of its atom's shortest bond. That holds only a third to three quarters of a 4d or 5d ion's spin.", "A label such as Nb1 counts that element's sites, in the structure's order."], "caution": "Some of these results are doubtful; see the notes after them.", "structure": {"cell": {"a": 11.697, "b": 6.112, "c": 5.213, "beta": 111.8}, "sites": [["Ca", "4i", 0.268, 0, 0.8267], ["Nb", "2a", 0, 0, 0], ["Nb", "4h", 0, 0.2837, 0.5], ["O", "4i", 0.0976, 0, 0.4156], ["O", "4i", 0.3826, 0, 0.5625], ["O", "8j", 0.1077, 0.2241, 0.8982]], "relaxed_in": "r²SCAN", "starting_structure": "a calculated one from the Open Quantum Materials Database"}, "values": {"magnetic_order": "antiferromagnetic", "kind_of_order_is_decided_in_this_method": true, "net_moment_μB_per_formula_unit": 0.0, "site_moments_μB": {"Nb1": [0.33, -0.33]}, "list_of_orders": [{"order": "the ground state's order (spins opposed in all of the Nb1–Nb1 pairs at 5.21 Å, all at 6.11 Å and half at 6.60 Å)", "energy_meV_per_magnetic_atom": -29}, {"order": "spins opposed in all of the Nb1–Nb1 pairs at 5.21 Å, none at 6.11 Å and none at 6.60 Å", "energy_meV_per_magnetic_atom": -25}, {"order": "spins opposed in all of the Nb1–Nb1 pairs at 5.21 Å, none at 6.11 Å and all at 6.60 Å", "energy_meV_per_magnetic_atom": -25}, {"order": "spins opposed in none of the Nb1–Nb1 pairs at 5.21 Å, all at 6.11 Å and half at 6.60 Å", "energy_meV_per_magnetic_atom": -0.9}, {"order": "parallel spins", "energy_meV_per_magnetic_atom": 0}]}, "ground_state": {"method": "r²SCAN", "program": "dft", "energy_above_hull_meV_per_atom": 103}, "notes_on_the_results": {"notes": ["By their coarse meshes of k-points, the list's energies can be several meV off.", "Spins are opposed in all of the Nb1–Nb1 pairs at 5.21 Å and in all at 6.11 Å. The spins form alternating (1 1 −1) layers, 4.0 Å apart.", "This is the lowest state found from nine collinear starts. The list's distances and energies, per magnetic atom, are from rougher runs with fewer k-points, on the structure relaxed from parallel spins. With the two compared states relaxed and with the full k-points, this state lies 41 meV per magnetic atom below parallel spins. The list leaves out further states, from +0.5 up. The atoms that count as magnetic here are 1/3 of the Nb.", "Without a U, the gap in r²SCAN of a compound with moments on an open d shell can be several times too narrow."]}}